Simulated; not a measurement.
{"formula": "NbMo2O6", "space_group": "P4_2nm", "property": "Bader charges", "method": {"name": "r²SCAN+U (U = 2.7 eV on Mo), with Bader's analysis of the density", "program": "our DFT code", "known_error": "In our tests on over 100 crystals, our DFT code's and VASP's mean charges of an element differed by 0.01 e in the median, and by about 0.3 e at most, in perchlorates, where our DFT code's match a calculation with all the electrons."}, "notes": ["Sites are numbered by element in the order of the structure's list, and are given only where an element's atoms differ by 0.05 e or more.", "A Bader charge is not an oxidation state: in a salt it's usually smaller, and in an alloy it also counts how the atoms share the space.", "Our own script averages the atoms' charges, and gives any maximum of the density on a bond between two like atoms of a non-metal or metalloid to those atoms.", "The remaining notes are on the crystal's structure and ground state.", "The gap in r²SCAN+U may be too narrow, but a U on Mo or W can also open a gap in a crystal that is really a metal.", "r²SCAN+U can choose the wrong magnetic order, or give one to a crystal that really has none.", "With a U, an order of the d orbitals can distort a crystal far more than it really does."], "caution": "The crystal's structure or ground state is in some doubt; see the notes after the results.", "structure": {"cell": {"a": 4.763, "c": 9.39}, "sites": [["Nb", "2a", 0, 0, 0], ["Mo", "2a", 0, 0, 0.3327], ["Mo", "2a", 0, 0, 0.6638], ["O", "4c", 0.1903, 0.1903, 0.1585], ["O", "4c", 0.2019, 0.2019, 0.8383], ["O", "4c", 0.2058, 0.2058, 0.4926]], "relaxed_in": "r²SCAN+U (U = 2.7 eV on Mo)", "starting_structure": "a calculated one from the Alexandria database"}, "values": {"mean_charges_e": {"Nb": 2.89, "Mo": 2.22, "O": -1.22}, "charges_of_unlike_sites_e": {"Mo1": 2.37, "Mo2": 2.07}, "mean_basin_volumes_Å3": {"Nb": 9.0, "Mo": 11.4, "O": 12.4}}, "ground_state": {"method": "r²SCAN+U", "program": "our DFT code", "energy_above_hull_meV_per_atom": 10, "magnetic_order": "antiferromagnetic"}, "notes_on_the_results": {"notes": ["The remaining notes are on the crystal's structure and ground state.", "The crystal's relaxation began in space group P4_2/mnm with 18 atoms in the primitive cell, and didn't keep that symmetry.", "A U works against bonds between atoms of Mo or W, and favours moments in their place: in our tests with r²SCAN, it removed the pairs of MoO₂'s measured structure, and took the real La₂Mo₂O₇ from 9 to 67 meV per atom above the hull. Here such atoms have moments and lie near enough to bond, so those moments, the structure and any gap may be false, and the crystal may seem more stable than it is."]}, "run_times": {"this_property": ["Our DFT code, r²SCAN+U single point with Bader charges (18 atoms, 192 k-points, spin-polarised): 32 s on 16 vCPUs (AMD EPYC)."]}}